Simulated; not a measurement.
{"formula": "La2Ni8P", "space_group": "Amm2", "property": "Bader charges", "method": {"name": "r²SCAN, with Bader's analysis of the density", "program": "our DFT code", "known_error": "In our tests on over 100 crystals, our DFT code's and VASP's mean charges of an element differed by 0.01 e in the median, and by about 0.3 e at most, in perchlorates, where our DFT code's match a calculation with all the electrons."}, "notes": ["Sites are numbered by element in the order of the structure's list, and are given only where an element's atoms differ by 0.05 e or more.", "A Bader charge is not an oxidation state: in a salt it's usually smaller, and in an alloy it also counts how the atoms share the space.", "Our own script averages the atoms' charges, and gives any maximum of the density on a bond between two like atoms of a non-metal or metalloid to those atoms.", "Electrons between the atoms, as in an electride, count as an atom's unless the density has a maximum there."], "caution": "The crystal's structure or ground state is in some doubt; see the notes after the results.", "values": {"mean_charges_e": {"La": 1.46, "Ni": -0.27, "P": -0.73}, "charges_of_unlike_sites_e": {"Ni1": -0.13, "Ni2": -0.34, "Ni3": -0.31, "Ni4": -0.24, "Ni5": -0.3}, "mean_basin_volumes_Å3": {"La": 19.2, "Ni": 13.1, "P": 15.7}}, "structure": {"cell": {"a": 3.942, "b": 16.54, "c": 4.876}, "sites": [["La", "4d", 0, 0.1214, 0], ["Ni", "2a", 0, 0, 0.493], ["Ni", "2b", 0.5, 0, 0.1732], ["Ni", "4d", 0, 0.2079, 0.5012], ["Ni", "4e", 0.5, 0.1181, 0.4987], ["Ni", "4e", 0.5, 0.2497, 0.2496], ["P", "2b", 0.5, 0, 0.7106]], "relaxed_in": "r²SCAN", "starting_structure": "a calculated one, made by putting other elements into a structure from the Materials Project or the Crystallography Open Database and relaxing it with the learned potential PET-OMat"}, "ground_state": {"method": "r²SCAN", "program": "our DFT code", "energy_above_hull_meV_per_atom": 29, "magnetic_order": "antiferromagnetic", "kind_of_order_is_decided_in_this_method": false}, "notes_on_the_results": {"notes": ["The remaining notes are on the crystal's structure and ground state.", "The magnetic order is undecided, since the lowest states are too close to rank with confidence. DFT often gives a metal weak moments that the real one lacks, so this one's may not be real."]}, "run_times": {"this_property": ["Our DFT code, r²SCAN single point with Bader charges (22 atoms, 288 k-points, spin-polarised): 5.0 min on 16 vCPUs (AMD EPYC)."]}}